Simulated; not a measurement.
{"formula": "Cs2NaLuCl6", "space_group": "Fm-3m", "property": "orbital make-up of the electronic states", "method": {"name": "r²SCAN+rVV10, with Löwdin's projections of the states", "program": "our DFT code", "known_error": "In our tests on 61 crystals, our DFT code and VASP agreed within 0.05 eV on a centre and 1 point on a share nine times in ten, but another choice of orbitals often changes a share by 10 to 60% of itself, and typically moves a centre by 0.1 eV, or by 0.3 for an early metal's d and 0.7 for a metal's p."}, "notes": ["Our DFT code projects the states on free atoms' orbitals, made orthogonal by Löwdin's method, and our own script averages over energy, so counts and shares are approximate.", "A shell's centre is the mean energy of the middle 80% of its filled states, over all its element's atoms, and its marks are the means around their 10% and 90% points. Its count includes its share of the bonds, so a formally empty shell has one too.", "Energies are from the valence-band top, and states are counted down to −12 eV, or −17 for Cs 5p, Lu 5d and Cl 3p. A shell may have gaps between its marks, so its centre is a mean and needn't be a level. Weight in a distant band can pull a mark far out, and the centre too.", "The shares of the highest filled and the lowest empty state are means over any states that are degenerate with them. Those within 0.3 eV can differ, since a flatter band nearby can outweigh that state.", "The rest of the states lies in shells that aren't named, such as most elements' outer s, or in no orbital, as between the atoms. Most metals' empty p shells aren't projected on, so their neighbours' counts and shares take in part of that weight.", "The empty d shell of Cs isn't projected on, so the other atoms' shares take in part of that weight.", "The d shell of Lu is wide enough to take in part of the neighbours' states, so its weight in the filled states can be too high.", "r²SCAN puts Lu's filled 4f levels too high, so their centre is too shallow.", "These states are calculated without spin–orbit coupling, which would split Cs 5p and Lu 4f.", "The remaining notes are on the crystal's structure and ground state.", "The gap of a halide in r²SCAN+rVV10 is typically 25 to 35% too narrow, by our tests."], "structure": {"cell": {"a": 10.55}, "sites": [["Cs", "8c", 0.25, 0.25, 0.25], ["Na", "4a", 0, 0, 0], ["Lu", "4b", 0.5, 0.5, 0.5], ["Cl", "24e", 0.2566, 0, 0]], "relaxed_in": "r²SCAN+rVV10", "starting_structure": "a calculated one from the Materials Project"}, "values": {"filled_shells": {"Cs 5p": {"electrons_per_atom": 6.0, "centre_eV": -5.77, "lower_mark_eV": -5.9, "upper_mark_eV": -5.6}, "Lu 5d": {"electrons_per_atom": 1.8, "centre_eV": null, "lower_mark_eV": null, "upper_mark_eV": -1.3}, "Lu 4f": {"electrons_per_atom": 14.0, "centre_eV": -2.39, "lower_mark_eV": -2.5, "upper_mark_eV": -2.2}, "Cl 3p": {"electrons_per_atom": 5.6, "centre_eV": -1.04, "lower_mark_eV": -2.2, "upper_mark_eV": -0.2}}, "shares_within_0.3_eV_of_the_valence_band_top_percent": {"Cl 3p": 98, "Lu 4f": 1, "the rest": 1}, "shares_within_0.3_eV_of_the_conduction_band_bottom_percent": {"Lu 5d": 71, "Cl 3p": 9, "the rest": 19}, "shares_of_the_highest_filled_state_percent": {"Cl 3p": 100}, "shares_of_the_lowest_empty_state_percent": {"Lu 5d": 68, "Cl 3p": 10, "the rest": 22}}, "ground_state": {"method": "r²SCAN+rVV10", "program": "our DFT code", "energy_above_hull_meV_per_atom": 0, "magnetic_order": "none"}, "notes_on_the_results": {"notes": ["Part of Lu 5d lies far down, among the s bands, which pull its lower mark down to −13.3 eV, and can pull its centre too, which comes out at −3.73 eV, so neither is given as a value.", "The highest energy at which Cs 5p holds most of the states is −5.65 eV, and the next band begins 2.50 eV above that."]}, "run_times": {"this_property": ["Our DFT code, r²SCAN+rVV10 single point with density of states (10 atoms, 4×4×4 k-mesh, 9×9×9 k-mesh for the density of states): 21 s on 16 vCPUs (Intel Xeon)."]}}